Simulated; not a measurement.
{"material": "amorphous In₅₉Hf₃₀Sn₁₁ oxide", "nominal_atomic_percent": {"Hf": 11.09, "In": 21.81, "O": 63.03, "Sn": 4.07}, "how_its_cells_were_made": "The learned potential PET-MAD-S 1.6 cooled 6 melts of about 100 atoms (starting temperature 3900 to 4500 K) at 92 to 260 K/ps, with its pressure corrected to DFT's, to 45% of their starting temperature, and then to 300 K in a few ps. VASP, in r²SCAN+rVV10 without spin, then relaxed each glass's atoms and volume at 0 K. Springs kept the hot anions from pairing. So fast a quench leaves more disorder than a real glass has, and the composition may really crystallise or unmix.", "cell": "Number 4 of 6. One cell's values scatter about the glass's.", "atoms_in_the_cell": {"Hf": 11, "In": 22, "O": 63, "Sn": 4}, "structure": {"method": "A learned potential's quench, last relaxed in r²SCAN+rVV10 by our DFT code.", "cubic_cell_side_angstrom": 10.994, "positions_angstrom": {"Hf": [[8.51, 7.64, 0.39], [10.44, 3.31, 0.73], [3.62, 0.3, 9.14], [9.93, 1.26, 3.87], [5.19, 6.85, 10.85], [1.64, 9.52, 3.41], [6.25, 8.66, 8.17], [9.04, 5.01, 3.21], [5.93, 1.51, 10.53], [10.37, 8.79, 8.88], [7.03, 1.77, 2.65]], "In": [[8.51, 6.8, 6.15], [3.9, 1.27, 3.77], [5.5, 1.92, 6.41], [5.56, 5.36, 7.81], [2.1, 1.21, 0.82], [1.57, 3.87, 3.4], [2.72, 6.85, 8.51], [3.63, 6.64, 4.86], [2.62, 4.1, 6.8], [9.94, 3.63, 6.1], [0.12, 1.78, 8.87], [5.87, 9.86, 1.28], [7.89, 3.56, 8.51], [3.25, 4.12, 10.71], [10.54, 5.55, 8.76], [2.35, 8.47, 0.16], [6.65, 10.07, 4.83], [9.38, 10.98, 0.87], [0.67, 6.84, 5.8], [5.11, 4.11, 2.96], [6.53, 7.11, 3.25], [1.47, 1.24, 6.11]], "O": [[10.19, 0.49, 5.7], [6.67, 5.16, 9.69], [9.69, 6.98, 9.9], [8.98, 4.75, 0.82], [8.18, 9.44, 8.04], [9.21, 2.08, 7.74], [9.04, 4.94, 7.46], [4.28, 5.29, 6.22], [1.28, 8.47, 1.84], [7.61, 5.91, 4.46], [5.98, 9.01, 3.18], [1.23, 5.64, 7.59], [2.01, 10.42, 5.42], [10.11, 5.55, 5.02], [4.73, 0.09, 5.29], [9.04, 3.08, 4.35], [5.57, 8.62, 6.12], [2.99, 6.44, 10.61], [1.95, 5.32, 4.85], [9.65, 9.31, 10.68], [3.35, 2.35, 5.84], [5.39, 0.56, 2.45], [10.23, 7.54, 7.23], [8.34, 8.65, 4.93], [4.43, 8.36, 0.82], [5.86, 2.74, 1.15], [2.02, 1.1, 8.23], [4.89, 4.98, 0.74], [10.58, 3.71, 9.72], [0.23, 8.34, 4.39], [5.25, 1.53, 8.56], [2.49, 10.51, 10.63], [10.55, 10.48, 2.86], [9.3, 6.93, 2.39], [0.76, 2.13, 4.22], [7.0, 6.94, 7.53], [3.28, 8.57, 4.13], [2.62, 7.72, 6.54], [7.66, 2.68, 10.31], [3.33, 3.08, 2.8], [3.57, 4.56, 8.69], [10.5, 10.75, 8.35], [1.56, 3.32, 0.73], [6.85, 8.17, 10.26], [9.3, 1.97, 1.93], [6.87, 6.52, 1.19], [6.48, 3.64, 7.05], [1.26, 8.26, 9.27], [7.08, 0.43, 6.44], [4.76, 6.06, 3.28], [5.78, 2.47, 4.19], [0.71, 3.02, 6.98], [8.02, 0.41, 3.76], [5.3, 10.62, 10.34], [4.81, 7.23, 8.83], [3.77, 1.96, 10.65], [8.32, 9.19, 1.78], [10.96, 1.28, 0.01], [7.33, 0.5, 0.81], [2.39, 0.27, 2.63], [10.85, 4.35, 2.46], [7.28, 4.05, 2.58], [4.21, 9.78, 7.97]], "Sn": [[3.69, 9.46, 6.01], [8.88, 0.15, 7.16], [9.54, 8.71, 3.35], [7.01, 4.38, 0.52]]}}, "density": {"method": "The volume that VASP's r²SCAN+rVV10 gave after the learned potential's quench.", "known_error": "It was 4% from the measured density (root mean square) in 45 oxide glasses and dense films.", "g_per_cm3": 7.46}, "thermal_conductivity": {"method": "Calculated by the harmonic theory of Allen and Feldman, in r²SCAN+rVV10 without spin, by our plane-wave PAW DFT code. That relaxed the cell's atoms again at its volume, to 0.003 eV/Å, and found its force constants by perturbation theory, at 500 eV and Γ. They were interpolated to 4×4×4 wavevectors, with the long-ranged forces of the Born charges. A mode's diffusivity sums its couplings to the others by the heat flux, and we gave that sum's delta function a Gaussian's standard deviation of 1 meV, which is four spacings of the lower half of the modes. The modes have Bose–Einstein statistics, and the structure is frozen at every temperature. Anharmonicity, the long free paths of sound waves, any electrons' heat and a film's interfaces are left out.", "known_error": "It usually reads low, and it failed its check on films. For about 55 bulk oxide glasses at room temperature, it gave a median 0.8 of the measured value, and 0.65 to 1.1 for eight in ten. About a quarter of those were measured as diffusivities, which we multiplied by our own heat capacities. For 19 oxide and nitride films the median was 0.8 too, but that range was 0.5 to 1.6, and it predicted the changes between one laboratory's films no better than assuming none. In–Zn and In–Ga–Zn oxides read 0.45 to 0.75, and no oxide of Hf or Zr could be checked. Other temperatures are nearly unchecked, and the cold values can be much lower still, as Si₃N₄'s was at 100 K.", "at_300_k_w_per_m_k": 0.772, "along_x_y_and_z_at_300_k_w_per_m_k": [0.747, 0.771, 0.797], "by_temperature_w_per_m_k": {"100 K": 0.414, "150 K": 0.552, "200 K": 0.652, "250 K": 0.722, "300 K": 0.772, "400 K": 0.832, "500 K": 0.865, "600 K": 0.885}}, "dielectric_response": {"method": "Perturbation theory in r²SCAN+rVV10 by our DFT code, on a shifted 2×2×2 mesh, with the ions' part from the harmonic modes at Γ. One soft mode can dominate that part in a cell.", "known_error": "These weren't themselves checked against measurements. In 356 oxide cells both constants were a median 2% above those of a method in VASP, whose static constant erred by about 25% against measured oxides. That one was 1.6 to 1.8 times too high for five of nine films with much La or Zr, and only 0.4 to 0.6 of the four highest measured constants, those of Nb₂O₅, SrTa₂O₆, LaLuO₃ and a bismuth borate.", "electronic_dielectric_constant": 4.25, "static_dielectric_constant": 16.0, "mean_born_charges_e": {"Hf": 4.86, "In": 3.32, "O": -2.26, "Sn": 3.98}}, "notes_on_the_results": {"remarks": ["1 of the 6 melts showed Bragg peaks at first, and ended amorphous only when cooled again, faster."]}, "run_times": ["r²SCAN+rVV10 relaxation, perturbation theory with a field and Allen–Feldman sums in our DFT code (100 atoms): 758 s on 16 vCPUs (AMD EPYC)."]}